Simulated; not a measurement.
{"material": "amorphous Ge₂₄Se₆₂Te₁₄", "family": "infrared chalcogenide glasses", "design": {"base": "Se", "second": "Te", "second_percent": 14, "third": "Ge", "third_percent": 24, "fourth": null, "fourth_percent": 0}, "nominal_atomic_percent": {"Ge": 24.0, "Se": 62.0, "Te": 14.0}, "method": "A learned potential (a NEP) cooled 6 melts of about 100 atoms (starting temperature 1200 K) at 0.7 K/ps, under 0.3 GPa, and another, PET-MAD, annealed them. r²SCAN+rVV10 then relaxed each glass's atoms and volume at 0 K. The melts were cooled under a load, which was chosen to bring six trial glasses near their measured densities. So fast a quench leaves more disorder than a real glass has, and the composition may really crystallise or unmix. VASP then calculated the cells in r²SCAN+rVV10 at one k-point, without spin. A cell counts as relaxed if no force is over 0.15 eV/Å. A learned potential proposes how the ions follow a strain or a field, and directions in which it slides are pinned. That can leave one cell's modulus a fifth too high. The moduli are Voigt's averages, an upper bound. Neighbours are counted within 0.4 Å of the sum of their covalent radii but not across four-membered rings, and their means are over the atoms. The mean bond length averages each kind of bond's median. The formation energy is from the elements' crystals and molecules, whose runs had their own cutoff and k-meshes, with no correction. The electrons' responses are plain r²SCAN's. The spectrum is of independent electrons on a finer mesh, with the empty bands raised by HSE06's shift. Tauc's line is fitted where α is 100,000 to 400,000 per cm. The index is at 1550 nm, from that spectrum alone. The index leaves out the defects' absorption, below the Tauc gap or under 0.25 eV in r²SCAN. A nearly gapless cell's index can be a fifth from the others'.", "check_against_measurements": {"summary": "Against measurements on chalcogenide films and glasses, this method's mean error, and its root-mean-square error in a change, were: density 3% low and 4% (32 cases, and 1 with no value); Young's modulus 14% low and 20% (32 cases); index 7% high and 11% (18 cases); dielectric constant κ 4% high and 24% (8 cases, and 2 with no value); Tauc gap 22% low and 29% (27 cases). Over amorphous materials of all sorts, they were 1% high and 2% for 50 bond lengths, and 1% high and 13% for 53 coordination numbers. Between like materials the Tauc gap did no better than predicting no change. There were too few cases to judge dielectric constant κ. No formation energy or thermal conductivity was compared.", "properties": {"density": {"bar": "met", "least_change_taken_as_resolved": "10%"}, "Young's modulus": {"bar": "missed, with an error in a change of 20%, against a bar of 13% and 44% for predicting no change", "least_change_taken_as_resolved": "22%"}, "refractive index": {"bar": "missed, with an error in a change of 11%, against a bar of 3.5% and 22% for predicting no change", "least_change_taken_as_resolved": "13%"}, "mean bond length": {"bar": "missed, with an error in a change of 2.7% among films, against a bar of 2% and 22% for predicting no change", "least_change_taken_as_resolved": "4%"}, "mean coordination number": {"bar": "missed, with an error in a change of 13% (15% among films), against a bar of 10% and 69% for predicting no change", "least_change_taken_as_resolved": "17%"}}, "failed": {"Tauc gap, between like materials": "an error in a change of 29%, against a bar of 9% and 24% for predicting no change"}}, "remarks": ["Tauc's line is fitted to the cells' mean r²SCAN spectrum of independent electrons, raised by that much, where α is 100,000 to 400,000 cm⁻¹."], "density_g_per_cm3": {"mean": 4.381, "standard_error": 0.033, "cells": 6}, "youngs_modulus_gpa": {"mean": 14.556, "standard_error": 0.296, "cells": 6}, "refractive_index": {"mean": 2.639, "standard_error": 0.021, "cells": 4}, "static_dielectric_constant": {"mean": 9.616, "standard_error": 0.116, "cells": 4}, "tauc_gap_ev": {"mean": 1.53, "standard_error": 0.04, "cells": 4}, "mean_coordination": {"mean": 2.497, "standard_error": 0.01, "cells": 6}, "mean_bond_length_angstrom": {"mean": 2.425, "standard_error": 0.002, "cells": 6}, "formation_energy_ev_per_atom": {"mean": -0.127, "standard_error": 0.002, "cells": 6}, "reuss_lower_bound_on_youngs_modulus_gpa": 12.283, "neighbours": {"Ge": {"Se": {"number": 3.854, "median_distance_angstrom": 2.381}, "Te": {"number": 0.146, "median_distance_angstrom": 2.617}}, "Se": {"Ge": {"number": 1.492, "median_distance_angstrom": 2.381}, "Se": {"number": 0.226, "median_distance_angstrom": 2.354}, "Te": {"number": 0.29, "median_distance_angstrom": 2.563}}, "Te": {"Ge": {"number": 0.25, "median_distance_angstrom": 2.617}, "Se": {"number": 1.286, "median_distance_angstrom": 2.563}, "Te": {"number": 0.548, "median_distance_angstrom": 2.797}}}, "spectrum": {"note": "Near and below the gap it includes the defect states that so fast a quench leaves.", "photon_energy_ev": [0.5, 1.0, 1.5, 2.0, 2.5, 3.0, 3.5, 4.0, 4.5], "epsilon_2": [0.0, 0.0, 0.119, 1.595, 4.155, 6.317, 7.24, 6.519, 5.88]}, "notes_on_the_results": {"remarks": ["HSE06's highest filled and lowest empty levels at Γ, which may be a defect's, lie 1.70, 1.63, 1.44, 1.54 eV apart in the cells. It puts the six levels on each side of the gap 0.55 eV further apart, on average, than r²SCAN does.", "The cells' own indices are 2.621, 2.591, 2.651, 2.691, and those cells' mean density is 4.395 g/cm³."]}, "run_times": ["melt and quench on a learned NEP in LAMMPS, and an anneal on PET-MAD-S 1.6, 6 runs (100 atoms): 828 to 1,221 s each on 4 vCPUs (AMD EPYC).", "r²SCAN+rVV10 relaxation in VASP, 6 runs (100 atoms): 412 to 2,115 s each on 16 vCPUs (AMD EPYC, Intel Xeon).", "r²SCAN response to a field in VASP, 4 runs (100 atoms): 1,185 to 5,133 s each on 16 vCPUs (AMD EPYC, Intel Xeon).", "r²SCAN+rVV10 force constants in VASP, 4 runs (100 atoms): 612 to 898 s each on 16 vCPUs (AMD EPYC).", "r²SCAN+rVV10 elastic constants in VASP, 6 runs (100 atoms): 735 to 1,436 s each on 16 vCPUs (AMD EPYC, Intel Xeon).", "HSE06 levels in VASP, 4 runs (100 atoms): 210 to 257 s each on 16 vCPUs (AMD EPYC).", "r²SCAN optical spectrum in VASP, 4 runs (100 atoms): 388 to 831 s each on 16 vCPUs (AMD EPYC, Intel Xeon)."]}